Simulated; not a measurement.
{"formula": "TiCoIrPt", "space_group": "Pmmm", "property": "plasma frequency and Fermi velocity", "method": {"name": "r²SCAN", "program": "The DFT code and BoltzTraP2 26.3.1", "known_error": "In our tests on 28 metals, its plasma frequencies missed the measured ones by 13% in the median and were mostly too high, most of all in the magnets Fe and FeSn, at 1.7 and 2.6 times the measured."}, "notes": ["BoltzTraP2 interpolated the bands from 283 irreducible k-points. The sums over the Fermi surface are at 300 K, without spin–orbit coupling. The plasma frequency is Drude's, unscreened. All electrons are taken to have one mean free path λ, which isn't calculated. Correlations that make electrons heavier are left out.", "These are the figures of the magnetic order that is given, and can change much with that order.", "The remaining notes are on the crystal's structure and ground state.", "r²SCAN can give a metal moments that are too large, or that the real one lacks, and can choose the wrong order."], "structure": {"cell": {"a": 3.671, "b": 3.872, "c": 3.886}, "sites": [["Ti", "1a", 0, 0, 0], ["Co", "1g", 0, 0.5, 0.5], ["Ir", "1f", 0.5, 0.5, 0], ["Pt", "1d", 0.5, 0, 0.5]], "relaxed_in": "r²SCAN", "starting_structure": "a calculated one from the Alexandria database"}, "values": {"plasma_frequency_eV": 4.28, "rms_fermi_velocity_1e5_m_per_s": 4.87, "resistivity_times_mean_free_path_1e-16_ohm_m2": 13.9, "lowest_plasma_frequency_eV": 3.18, "highest_plasma_frequency_eV": 5.25, "resistivity_times_mean_free_path_along_best_axis_1e-16_ohm_m2": 9.02, "resistivity_times_mean_free_path_along_worst_axis_1e-16_ohm_m2": 27.3}, "ground_state": {"method": "r²SCAN", "program": "dft", "energy_above_hull_meV_per_atom": 0, "magnetic_order": "antiferromagnetic"}, "notes_on_the_results": {"notes": ["The plasma frequency is 5.25 eV along a, 4.15 along c and 3.18 along b, with a root mean square of 4.28. On their own k-mesh, these sums have 0.41 states per eV and atom at the Fermi level.", "The resistivity times λ is 9.02 × 10⁻¹⁶ Ω m² along a, 14.6 along c and 27.3 along b, with a harmonic mean of 13.9."]}, "run_times": {"this_property": ["r²SCAN single point with band energies, 3 runs (8 atoms, 800 k-points, spin-polarised): from 23 s (bands at 124 k-points) to 32 s (bands at 320 k-points) on 16 vCPUs (AMD EPYC), summing to 81 s.", "BoltzTraP2, band interpolation and Boltzmann transport, 2 runs (8 atoms): 7 s (14 bands, 124 irreducible k-points) and 8 s (16 bands, 283 irreducible k-points) on 4 vCPUs (AMD EPYC).", "Together these used 23 vCPU-minutes."]}}